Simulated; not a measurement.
{"material": "amorphous La₀.₅Y₀.₅O₁.₀₉N₀.₂₇ on 4H-SiC", "family": "amorphous insulators on GaN and silicon carbide", "design": {"channel": "4H-SiC", "host": "La", "guest": "Y", "share": 0.5, "nitrogen": 0.2}, "what": "one cell of amorphous La₀.₅Y₀.₅O₁.₀₉N₀.₂₇", "formula": "La20Y20N10O45", "method": "Quenched from the melt with the learned potential PET-MAD, which also gave the vibrations, and relaxed with its cell in r²SCAN (our DFT code). The gap with vibrations is from one snapshot, so its difference from the gap at rest is noisy. A gap is at Γ. It passes over one filled level for every 20 anions, and up to as many empty ones that are spread over fewer than ten atoms. The optical permittivity is from r²SCAN in VASP.", "check_against_measurements": {"summary": "Barriers for holes were compared with 18 photoemission values from three groups, mostly of simple oxides on GaN. A change of insulator within one group's values was 0.63 eV off, against 1.03 eV for predicting no change, but among the metal oxides alone it was hardly better than predicting no change. Barriers for electrons failed the same check (1.6 eV off, no better than no change), and oxynitrides, the interface's own dipole and the other properties are unchecked.", "properties": {"barrier for holes": {"bar": "missed, with an error in a change of 0.63 eV, where 0.5 was allowed and predicting no change gives 1.03", "least_change_taken_as_resolved": "0.65 eV"}}, "failed": {"barrier for electrons": "an error in a change of 1.63 eV, against a bar of 0.50 and 1.60 for predicting no change"}}, "known_limit": "Against 12 measured cases on GaN and SiC, ten of this method's conduction edges were within about 0.8 eV, as often high as low. MgO's was about 3 eV too low, and that of an oxide of Al and Ti 1.5 eV too high. So a change in the barrier for electrons between insulators was no better than predicting none.", "caveats": ["By our own rule, a cell is partly crystallised if its cations' strongest Bragg peak is over half a perfect crystal's. Glassy ones have 0.15 to 0.4 of it, and some lie between.", "The hybrid's gaps of these glasses can miss those of real films by about 2 eV either way. Silica's is 9.9 eV against a measured 8.9 (Afanas'ev and Stesmans, 2000), and MgO's barriers on GaN are 2.3 eV for holes and 0.1 for electrons, against a measured 1.2 and 2.8 (Supardan and colleagues, 2019)."], "quench_ps": 13.8, "partly_crystallised": false, "density_g_cm3": 5.497, "optical_permittivity_zz": 4.469, "gap_ev": {"r2scan": 2.604, "hse06": 3.345, "dielectric_dependent_pbe0": 3.874, "dielectric_dependent_pbe0_with_vibrations": 3.753}, "cations": {"La": {"anions_around": 5.75, "median_bond_angstrom": 2.444}, "Y": {"anions_around": 5.65, "median_bond_angstrom": 2.301}}, "largest_force_left_ev_angstrom": 0.024, "structure_from_learned_potential": {"lattice_angstrom": [[11.779, 0.0, 0.0], [0.0, 11.779, 0.0], [0.0, 0.0, 11.779]], "sites_fractional": [["O", 0.1651, 0.4357, 0.3865], ["O", 0.4813, 0.9683, 0.6627], ["Y", 0.161, 0.3037, 0.0338], ["La", 0.5288, 0.3914, 0.2809], ["La", 0.373, 0.7959, 0.5993], ["N", 0.2091, 0.1682, 0.3543], ["Y", 0.0664, 0.5296, 0.2548], ["Y", 0.6225, 0.0953, 0.2492], ["La", 0.1229, 0.7396, 0.7443], ["Y", 0.4153, 0.838, 0.9449], ["La", 0.3579, 0.0651, 0.7982], ["La", 0.7835, 0.5087, 0.7829], ["O", 0.2982, 0.8498, 0.7966], ["O", 0.9726, 0.9093, 0.1281], ["La", 0.9271, 0.9846, 0.7893], ["Y", 0.9243, 0.2638, 0.8948], ["Y", 0.7985, 0.5868, 0.2864], ["O", 0.8271, 0.8732, 0.6408], ["O", 0.3102, 0.1542, 0.6286], ["O", 0.174, 0.934, 0.2445], ["N", 0.9393, 0.6626, 0.161], ["Y", 0.6101, 0.813, 0.335], ["La", 0.4643, 0.0427, 0.472], ["O", 0.2878, 0.7741, 0.0665], ["O", 0.6352, 0.4737, 0.659], ["La", 0.0383, 0.4795, 0.5435], ["O", 0.3278, 0.002, 0.9934], ["O", 0.3321, 0.2476, 0.082], ["Y", 0.3348, 0.1192, 0.2165], ["N", 0.6498, 0.98, 0.4093], ["N", 0.4521, 0.7194, 0.4118], ["La", 0.2999, 0.5748, 0.0382], ["La", 0.1455, 0.9302, 0.0029], ["Y", 0.7963, 0.3176, 0.4208], ["Y", 0.8832, 0.735, 0.5273], ["O", 0.9767, 0.8618, 0.4267], ["La", 0.3125, 0.2968, 0.4728], ["O", 0.7214, 0.0583, 0.7649], ["N", 0.2394, 0.6276, 0.6185], ["Y", 0.4831, 0.317, 0.9868], ["Y", 0.2025, 0.4526, 0.7803], ["La", 0.9833, 0.5809, 0.9848], ["Y", 0.2957, 0.5825, 0.4338], ["O", 0.1849, 0.3667, 0.6193], ["O", 0.9448, 0.6161, 0.6684], ["O", 0.6869, 0.7226, 0.1856], ["O", 0.0003, 0.8251, 0.8906], ["O", 0.3509, 0.4281, 0.882], ["O", 0.9085, 0.4111, 0.2726], ["N", 0.4367, 0.4592, 0.4447], ["O", 0.0152, 0.0444, 0.5951], ["N", 0.1325, 0.4789, 0.087], ["O", 0.0083, 0.2315, 0.1232], ["Y", 0.8003, 0.3348, 0.1314], ["La", 0.8351, 0.0292, 0.4847], ["O", 0.4625, 0.968, 0.2507], ["O", 0.2958, 0.9225, 0.4631], ["Y", 0.0469, 0.2569, 0.3194], ["O", 0.6897, 0.4638, 0.3992], ["N", 0.4693, 0.2005, 0.3321], ["O", 0.7247, 0.9895, 0.1299], ["O", 0.7796, 0.6546, 0.9262], ["Y", 0.1277, 0.0059, 0.4208], ["Y", 0.8985, 0.0744, 0.1538], ["O", 0.4619, 0.6575, 0.9244], ["O", 0.9586, 0.608, 0.4072], ["O", 0.9704, 0.0886, 0.3385], ["O", 0.9673, 0.3049, 0.4899], ["O", 0.1869, 0.6745, 0.2956], ["O", 0.5429, 0.7016, 0.6622], ["O", 0.6264, 0.2263, 0.0826], ["O", 0.8626, 0.4169, 0.9723], ["O", 0.1242, 0.0491, 0.8321], ["O", 0.7776, 0.2048, 0.2706], ["La", 0.8143, 0.8139, 0.0543], ["La", 0.1151, 0.1888, 0.6767], ["O", 0.5937, 0.9013, 0.9161], ["O", 0.7205, 0.1938, 0.5313], ["N", 0.0998, 0.3139, 0.8514], ["La", 0.6565, 0.2367, 0.7023], ["O", 0.8266, 0.3177, 0.7484], ["La", 0.3302, 0.8205, 0.2673], ["La", 0.6171, 0.5913, 0.0381], ["Y", 0.035, 0.7958, 0.2657], ["La", 0.6443, 0.8759, 0.7222], ["N", 0.8636, 0.0927, 0.9572], ["O", 0.6044, 0.4495, 0.8917], ["O", 0.6956, 0.4723, 0.1712], ["O", 0.5194, 0.1802, 0.858], ["La", 0.4788, 0.5405, 0.7671], ["O", 0.7244, 0.6989, 0.4347], ["O", 0.4603, 0.4767, 0.1104], ["Y", 0.6696, 0.0749, 0.9572], ["Y", 0.5828, 0.5784, 0.5037], ["O", 0.1546, 0.608, 0.8743]]}, "structure_after_r2scan": {"lattice_angstrom": [[11.533, -0.036, 0.07], [-0.036, 11.887, 0.308], [0.07, 0.308, 11.943]], "sites_fractional": [["O", 0.1504, 0.4396, 0.3981], ["O", 0.4959, 0.9738, 0.6656], ["Y", 0.163, 0.3079, 0.0394], ["La", 0.5123, 0.3995, 0.28], ["La", 0.3969, 0.8079, 0.5843], ["N", 0.1991, 0.1779, 0.3501], ["Y", 0.0662, 0.5329, 0.2564], ["Y", 0.62, 0.0963, 0.2303], ["La", 0.1587, 0.7545, 0.7528], ["Y", 0.4276, 0.8429, 0.9597], ["La", 0.3615, 0.0623, 0.7939], ["La", 0.7787, 0.5089, 0.7842], ["O", 0.3238, 0.8481, 0.803], ["O", 0.9744, 0.907, 0.1328], ["La", 0.9351, 0.9755, 0.7872], ["Y", 0.9258, 0.2644, 0.9023], ["Y", 0.793, 0.5867, 0.2877], ["O", 0.8298, 0.8688, 0.6418], ["O", 0.3011, 0.1702, 0.6349], ["O", 0.175, 0.9367, 0.2515], ["N", 0.9382, 0.6641, 0.1612], ["Y", 0.6129, 0.8167, 0.3285], ["La", 0.5027, 0.0713, 0.4831], ["O", 0.2884, 0.7744, 0.0707], ["O", 0.625, 0.4645, 0.6611], ["La", 0.994, 0.4549, 0.532], ["O", 0.3311, 0.0008, 0.9821], ["O", 0.3324, 0.2399, 0.0836], ["Y", 0.3334, 0.1192, 0.2264], ["N", 0.6571, 0.9792, 0.4024], ["N", 0.4518, 0.72, 0.4128], ["La", 0.2987, 0.5767, 0.0322], ["La", 0.1465, 0.9282, 0.0051], ["Y", 0.764, 0.304, 0.4119], ["Y", 0.8764, 0.7307, 0.5281], ["O", 0.9811, 0.8596, 0.4351], ["La", 0.2916, 0.3015, 0.4717], ["O", 0.7329, 0.0588, 0.7641], ["N", 0.2753, 0.6371, 0.6383], ["Y", 0.4848, 0.3164, 0.9827], ["Y", 0.1957, 0.4529, 0.7761], ["La", 0.9814, 0.5908, 0.985], ["Y", 0.2856, 0.5868, 0.452], ["O", 0.1562, 0.376, 0.6191], ["O", 0.9218, 0.5928, 0.654], ["O", 0.6809, 0.7206, 0.183], ["O", 0.0121, 0.8155, 0.8983], ["O", 0.3457, 0.4288, 0.882], ["O", 0.9055, 0.4118, 0.2824], ["N", 0.4218, 0.46, 0.4444], ["O", 0.0219, 0.0423, 0.5926], ["N", 0.1313, 0.4784, 0.0937], ["O", 0.9938, 0.2389, 0.1189], ["Y", 0.8041, 0.3391, 0.1316], ["La", 0.8393, 0.0306, 0.4865], ["O", 0.4694, 0.9687, 0.2253], ["O", 0.3115, 0.9392, 0.4568], ["Y", 0.0251, 0.2505, 0.3154], ["O", 0.6819, 0.4642, 0.4032], ["N", 0.476, 0.2037, 0.3208], ["O", 0.7294, 0.9887, 0.1275], ["O", 0.781, 0.66, 0.9215], ["Y", 0.132, 0.0064, 0.4239], ["Y", 0.9006, 0.0695, 0.1506], ["O", 0.4676, 0.6653, 0.927], ["O", 0.9526, 0.6136, 0.4039], ["O", 0.9681, 0.0766, 0.3331], ["O", 0.9321, 0.273, 0.4842], ["O", 0.1859, 0.6774, 0.3055], ["O", 0.5632, 0.7049, 0.6576], ["O", 0.6425, 0.2246, 0.0695], ["O", 0.8617, 0.4218, 0.9692], ["O", 0.1366, 0.0302, 0.8186], ["O", 0.779, 0.2014, 0.267], ["La", 0.8141, 0.8168, 0.0538], ["La", 0.1086, 0.1881, 0.6845], ["O", 0.6132, 0.8992, 0.928], ["O", 0.6743, 0.1866, 0.5295], ["N", 0.1049, 0.3047, 0.8598], ["La", 0.6582, 0.2438, 0.7072], ["O", 0.8369, 0.3216, 0.7484], ["La", 0.3325, 0.8249, 0.2696], ["La", 0.6218, 0.5873, 0.0358], ["Y", 0.0322, 0.7944, 0.2753], ["La", 0.652, 0.8703, 0.7355], ["N", 0.8809, 0.081, 0.9515], ["O", 0.602, 0.453, 0.8954], ["O", 0.6921, 0.4678, 0.1782], ["O", 0.5269, 0.1841, 0.8559], ["La", 0.4741, 0.5546, 0.7692], ["O", 0.7213, 0.6975, 0.428], ["O", 0.4556, 0.4705, 0.1029], ["Y", 0.68, 0.0738, 0.9506], ["Y", 0.5772, 0.5736, 0.5041], ["O", 0.1559, 0.6038, 0.8708]]}, "run_times": ["r²SCAN and HSE06 on the channel's crystal in our DFT code (8 atoms): 8 s on 16 vCPUs (Intel Xeon).", "melt, quench and vibrations of the glass with PET-MAD, 6 runs (95 atoms): 1,228 to 1,261 s each on 4 vCPUs (AMD EPYC).", "r²SCAN relaxation of the glass in our DFT code, 6 runs (95 atoms): 163 to 711 s each on 16 vCPUs (AMD EPYC, Intel Xeon).", "levels of the glass in our DFT code, once with HSE06 and twice with dielectric-dependent PBE0, 6 runs (95 atoms): 277 to 1,342 s each on 16 vCPUs (AMD EPYC, Intel Xeon).", "melt and quench of the insulator on the channel with PET-MAD, 10 runs (269 atoms): 788 to 1,867 s each on 16 vCPUs (AMD EPYC, Intel Xeon).", "r²SCAN relaxation of the stack in our DFT code, 10 runs (365 atoms): 252 to 620 s each on 16 vCPUs (AMD EPYC, Intel Xeon)."]}